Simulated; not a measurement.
{"formula": "BaFeNiAs2", "space_group": "I-4m2", "property": "band gap", "method": {"name": "HSE06, without phonons or spin–orbit coupling", "program": "dft", "known_error": "In our tests HSE06 closed several narrow gaps, of up to 0.3 eV, and an optical one of 0.75 eV. A zero can also be false where the real crystal has a lower symmetry."}, "notes": ["The run keeps the crystal's symmetry, so it could miss a gap that needs orbitals or charges to order.", "The remaining notes are on the crystal's structure and ground state.", "r²SCAN can give a metal moments that are too large, or that the real one lacks, and can choose the wrong order."], "structure": {"cell": {"a": 4.053, "c": 12.54}, "sites": [["Ba", "2a", 0, 0, 0], ["Fe", "2c", 0, 0.5, 0.25], ["Ni", "2d", 0, 0.5, 0.75], ["As", "4e", 0, 0, 0.3486]], "relaxed_in": "r²SCAN", "starting_structure": "a calculated one from the Open Quantum Materials Database"}, "values": {"band_gap_eV": 0.0}, "ground_state": {"method": "r²SCAN", "program": "dft", "energy_above_hull_meV_per_atom": 0, "band_gap_eV": 0.0, "magnetic_order": "antiferromagnetic"}, "notes_on_the_results": {"notes": ["The bands touch, cross or nearly do, so any gap is under 0.05 eV.", "The band edges aren't followed once the gap has closed, so how far the bands overlap or have crossed is unknown."]}, "run_times": {"this_property": ["HSE06 single point with band energies (10 atoms, 90 k-points, bands at 12 k-points, spin-polarised): 2.2 min on 16 vCPUs (AMD EPYC).", "HSE06 single point (10 atoms, 90 k-points, spin-polarised): 14 min on 16 vCPUs (AMD EPYC).", "Together these used 4.4 vCPU-hours."]}}